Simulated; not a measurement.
{"formula": "Mn3In2F8", "space_group": "C2/m", "property": "shifts of the vibrations at Γ with pressure", "method": {"name": "harmonic modes at Γ, from force constants by displacements in r²SCAN+U+rVV10, in cells with 2% less and more volume, with the shape and atoms relaxed, in the same magnetic order", "program": "The DFT code, with our own scripts for the modes and their slopes", "known_error": "We haven't tested a magnet's slopes against measurement, but in 14 insulators without moments, half of 62 measured slopes, all under 10 cm⁻¹ per GPa, were met within 0.4."}, "notes": ["A Grüneisen parameter is −d ln ν/d ln V, and a slope is that times the frequency over the bulk modulus, both at zero pressure and 0 K.", "Under 50 cm⁻¹ neither a Grüneisen parameter nor a slope counts as a value, since a small error in the forces can change them much.", "In our tests, two codes' Grüneisen parameters differed by up to 0.15 for lines above 170 cm⁻¹, and mostly by up to 0.4 for those from 90 to 150, and none under 90 was compared. For a line near 90 cm⁻¹ that pressure softens fast, they were −5.9 and −4.4.", "Polar modes are taken at their transverse frequencies.", "The magnetic order lowers the symmetry, and so splits some lines. Their means are given.", "The cell's angles change too, so the axes' changes needn't add up to the volume's.", "The remaining notes are on the crystal's structure and ground state.", "In our tests on five chlorides and bromides, the gap in r²SCAN with a U was up to 1.5 eV too narrow. We have tested no fluoride, whose gap may be several eV too narrow.", "r²SCAN+U+rVV10 can choose the wrong magnetic order, or give one to a crystal that really has none."], "caution": "Some of these results are doubtful; see the notes after them.", "values": {"highest_mode_slope_cm-1_per_GPa": 4.5, "highest_mode_gruneisen_parameter": 0.19, "least_gruneisen_parameter_of_modes_from_50_cm-1": -1.0, "modes": [{"frequency_cm-1": 44, "symmetry": "Bg", "allowed_in": "Raman", "gruneisen_parameter": null, "slope_cm-1_per_GPa": null, "kinetic_energy_and_motion": "In 60%, Mn 26%"}, {"frequency_cm-1": 68, "symmetry": "Bu", "allowed_in": "infrared", "gruneisen_parameter": -1.0, "slope_cm-1_per_GPa": -4.2, "kinetic_energy_and_motion": "Mn 47%, F 29%, In 24%"}, {"frequency_cm-1": 68, "symmetry": "Ag", "allowed_in": "Raman", "gruneisen_parameter": 0.7, "slope_cm-1_per_GPa": 2.7, "kinetic_energy_and_motion": "In 97%"}, {"frequency_cm-1": 75, "symmetry": "Au", "allowed_in": "infrared", "gruneisen_parameter": -0.5, "slope_cm-1_per_GPa": -2.4, "kinetic_energy_and_motion": "In 47%, Mn 33%, F 20%"}, {"frequency_cm-1": 82, "symmetry": "Bg", "allowed_in": "Raman", "gruneisen_parameter": 0.3, "slope_cm-1_per_GPa": 1.4, "kinetic_energy_and_motion": "F 64%, In 23%"}, {"frequency_cm-1": 90, "symmetry": "Ag", "allowed_in": "Raman", "gruneisen_parameter": -0.5, "slope_cm-1_per_GPa": -2.7, "kinetic_energy_and_motion": "In 96%"}, {"frequency_cm-1": 96, "symmetry": "Bu", "allowed_in": "infrared", "gruneisen_parameter": -0.4, "slope_cm-1_per_GPa": -2.1, "kinetic_energy_and_motion": "In 35%, Mn 34%, F 31%"}, {"frequency_cm-1": 104, "symmetry": "Bu", "allowed_in": "infrared", "gruneisen_parameter": -0.1, "slope_cm-1_per_GPa": -0.4, "kinetic_energy_and_motion": "F 42%, In 40%, Mn 18%"}, {"frequency_cm-1": 116, "symmetry": "Ag", "allowed_in": "Raman", "gruneisen_parameter": -0.1, "slope_cm-1_per_GPa": -0.8, "kinetic_energy_and_motion": "F 97%"}, {"frequency_cm-1": 120, "symmetry": "Bg", "allowed_in": "Raman", "gruneisen_parameter": -1.0, "slope_cm-1_per_GPa": -6.9, "kinetic_energy_and_motion": "Mn 46%, F 43%"}, {"frequency_cm-1": 140, "symmetry": "Au", "allowed_in": "infrared", "gruneisen_parameter": -0.5, "slope_cm-1_per_GPa": -4.0, "kinetic_energy_and_motion": "F 74%, Mn 20%"}, {"frequency_cm-1": 142, "symmetry": "Bu", "allowed_in": "infrared", "gruneisen_parameter": 0.2, "slope_cm-1_per_GPa": 2.0, "kinetic_energy_and_motion": "F 68%, Mn 19%"}, {"frequency_cm-1": 153, "symmetry": "Bg", "allowed_in": "Raman", "gruneisen_parameter": -0.2, "slope_cm-1_per_GPa": -1.7, "kinetic_energy_and_motion": "Mn 63%, F 32%"}, {"frequency_cm-1": 162, "symmetry": "Bu", "allowed_in": "infrared", "gruneisen_parameter": -0.3, "slope_cm-1_per_GPa": -3.3, "kinetic_energy_and_motion": "F 81%, Mn 19%"}, {"frequency_cm-1": 172, "symmetry": "Ag", "allowed_in": "Raman", "gruneisen_parameter": -0.64, "slope_cm-1_per_GPa": -6.6, "kinetic_energy_and_motion": "F 91%"}, {"frequency_cm-1": 179, "symmetry": "Au", "allowed_in": "infrared", "gruneisen_parameter": 0.16, "slope_cm-1_per_GPa": 1.8, "kinetic_energy_and_motion": "Mn 48%, F 48%"}, {"frequency_cm-1": 223, "symmetry": "Ag", "allowed_in": "Raman", "gruneisen_parameter": 0.0, "slope_cm-1_per_GPa": 0.0, "kinetic_energy_and_motion": "F 66%, Mn 30%"}, {"frequency_cm-1": 225, "symmetry": "Bg", "allowed_in": "Raman", "gruneisen_parameter": 0.24, "slope_cm-1_per_GPa": 3.2, "kinetic_energy_and_motion": "F 99%; stretches Mn–F"}, {"frequency_cm-1": 239, "symmetry": "Au", "allowed_in": "infrared", "gruneisen_parameter": 0.36, "slope_cm-1_per_GPa": 5.1, "kinetic_energy_and_motion": "F 97%; stretches Mn–F"}, {"frequency_cm-1": 240, "symmetry": "Bu", "allowed_in": "infrared", "gruneisen_parameter": 0.2, "slope_cm-1_per_GPa": 2.8, "kinetic_energy_and_motion": "F 81%, Mn 18%"}, {"frequency_cm-1": 248, "symmetry": "Ag", "allowed_in": "Raman", "gruneisen_parameter": 0.03, "slope_cm-1_per_GPa": 0.4, "kinetic_energy_and_motion": "F 96%; stretches Mn–F"}, {"frequency_cm-1": 249, "symmetry": "Bu", "allowed_in": "infrared", "gruneisen_parameter": -0.02, "slope_cm-1_per_GPa": -0.3, "kinetic_energy_and_motion": "F 49%, Mn 48%"}, {"frequency_cm-1": 253, "symmetry": "Bg", "allowed_in": "Raman", "gruneisen_parameter": 0.39, "slope_cm-1_per_GPa": 5.9, "kinetic_energy_and_motion": "F 95%; stretches Mn–F"}, {"frequency_cm-1": 265, "symmetry": "Ag", "allowed_in": "Raman", "gruneisen_parameter": -0.01, "slope_cm-1_per_GPa": -0.2, "kinetic_energy_and_motion": "F 91%; stretches Mn–F"}, {"frequency_cm-1": 300, "symmetry": "Bg", "allowed_in": "Raman", "gruneisen_parameter": 0.5, "slope_cm-1_per_GPa": 8.9, "kinetic_energy_and_motion": "F 78%, Mn 22%; stretches Mn–F"}, {"frequency_cm-1": 301, "symmetry": "Bu", "allowed_in": "infrared", "gruneisen_parameter": 0.36, "slope_cm-1_per_GPa": 6.4, "kinetic_energy_and_motion": "F 69%, Mn 31%; stretches Mn–F"}, {"frequency_cm-1": 303, "symmetry": "Au", "allowed_in": "infrared", "gruneisen_parameter": 0.24, "slope_cm-1_per_GPa": 4.2, "kinetic_energy_and_motion": "F 63%, Mn 37%; stretches Mn–F"}, {"frequency_cm-1": 317, "symmetry": "Bu", "allowed_in": "infrared", "gruneisen_parameter": 0.46, "slope_cm-1_per_GPa": 8.7, "kinetic_energy_and_motion": "F 68%, Mn 32%; stretches Mn–F"}, {"frequency_cm-1": 326, "symmetry": "Bu", "allowed_in": "infrared", "gruneisen_parameter": 0.01, "slope_cm-1_per_GPa": 0.2, "kinetic_energy_and_motion": "F 60%, Mn 40%; stretches Mn–F"}, {"frequency_cm-1": 332, "symmetry": "Bg", "allowed_in": "Raman", "gruneisen_parameter": 0.27, "slope_cm-1_per_GPa": 5.3, "kinetic_energy_and_motion": "F 75%, Mn 25%; stretches Mn–F"}, {"frequency_cm-1": 334, "symmetry": "Au", "allowed_in": "infrared", "gruneisen_parameter": 0.57, "slope_cm-1_per_GPa": 11.3, "kinetic_energy_and_motion": "F 73%, Mn 27%; stretches Mn–F"}, {"frequency_cm-1": 353, "symmetry": "Ag", "allowed_in": "Raman", "gruneisen_parameter": 0.19, "slope_cm-1_per_GPa": 4.0, "kinetic_energy_and_motion": "F 63%, Mn 37%; stretches Mn–F"}, {"frequency_cm-1": 377, "symmetry": "Bu", "allowed_in": "infrared", "gruneisen_parameter": 0.28, "slope_cm-1_per_GPa": 6.4, "kinetic_energy_and_motion": "F 67%, Mn 33%; stretches Mn–F"}, {"frequency_cm-1": 379, "symmetry": "Au", "allowed_in": "infrared", "gruneisen_parameter": 0.09, "slope_cm-1_per_GPa": 2.0, "kinetic_energy_and_motion": "F 97%; stretches Mn–F"}, {"frequency_cm-1": 384, "symmetry": "Ag", "allowed_in": "Raman", "gruneisen_parameter": 0.17, "slope_cm-1_per_GPa": 3.8, "kinetic_energy_and_motion": "F 100%; stretches Mn–F"}, {"frequency_cm-1": 398, "symmetry": "Ag", "allowed_in": "Raman", "gruneisen_parameter": 0.19, "slope_cm-1_per_GPa": 4.5, "kinetic_energy_and_motion": "F 91%; stretches Mn–F"}], "bulk_modulus_GPa": 17, "percent_change_of_axes_for_1_percent_of_volume": {"a": 0.81, "b": 0.1, "c": 0.07}}, "structure": {"cell": {"a": 13.932, "b": 6.368, "c": 5.527, "beta": 108.97}, "sites": [["Mn", "2a", 0, 0, 0], ["Mn", "4h", 0, 0.2587, 0.5], ["In", "4i", 0.3064, 0, 0.8455], ["F", "4i", 0.0775, 0, 0.3972], ["F", "4i", 0.4095, 0, 0.5707], ["F", "8j", 0.0812, 0.2463, 0.8957]], "relaxed_in": "r²SCAN+U+rVV10 (U = 1.7 eV on Mn)", "starting_structure": "a calculated one from the Alexandria database"}, "ground_state": {"method": "r²SCAN+U+rVV10", "program": "dft", "energy_above_hull_meV_per_atom": 88, "magnetic_order": "antiferromagnetic", "kind_of_order_is_decided_in_this_method": false}, "notes_on_the_results": {"notes": ["In its harmonic spectrum, by frozen waves, a mode at Γ or on the zone's boundary is too soft, beside the calculation's noise, to be sure of its frequency or that it's real.", "The remaining notes are on the crystal's structure and ground state.", "The magnetic order is undecided, since the lowest states are too close to rank with confidence.", "The gap depends on the order: in r²SCAN+U+rVV10 and on the same k-points, another state, with a net moment of 15.0 μB per formula unit, has a gap that is 0.15 eV narrower."]}, "run_times": {"this_property": ["r²SCAN+U+rVV10 relaxation in a fixed cell, 11 runs (26 atoms, 100 k-points, spin-polarised): from 44 s (2 steps) to 87 s (4 steps) on 16 vCPUs (AMD EPYC), summing to 12 min.", "r²SCAN+U+rVV10 finite-difference Γ-point phonons with their ground state, 3 runs (26 atoms, 24 k-points, spin-polarised): 3.8 to 16 min each on 16 vCPUs, summing to 33 min.", "Together these used 12 vCPU-hours."]}}